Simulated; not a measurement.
{"series": "The Ga–Li system: Hall coefficients", "what_changes": "the structure, and the share of Li where the formulas differ", "about": "These values are gathered from the members' own records, and the series may have further members that aren't given here. A pair of members is compared in the methods that have both. The methods disagree on it if two put it in opposite orders, each by more than any stated margin, and it's otherwise too close to tell if one is within that margin. Signs are counted likewise. A percentage is null where the mean size is within the margin. Agreement between methods doesn't show that they're right.", "quantities": [{"quantity": "the mean weak-field Hall coefficient at 295 K, for equal mean free paths, in 1e-10 m³/C", "methods_and_checks": ["Plane-wave PAW DFT, on perfect crystals at zero pressure, some of which may really be disordered, or stable only at another pressure or temperature. The main method is r²SCAN. Every method takes the main one's 0 K lattice. The transport is semiclassical, and the scattering isn't calculated: all states are assumed to have equal paths. The mean is a third of the Hall tensor's trace, and is negative for electrons. Our Hall coefficients missed their lab check, which was fixed beforehand for equal paths. In 15 nonmagnetic compounds at room temperature, two of them silicides and none an aluminide, the main method's differed from the measured ones by a median 59%, with one sign wrong, and 5 of 14 elements' signs were wrong too. For equal times the compounds' differed by 57%, with no sign wrong. With the phonons' own scattering they differed by 39%, with no sign wrong, in the 14 that gave a value. Most of the measurements are of films or were read off figures, and three doubtful ones were left out. Other studies of three of our worst misses, which we looked for only afterwards, differ from those used by up to tenfold and lie nearer to ours, so these figures may overstate our errors up to twofold."], "members": [{"member": "LiGa (Fd-3m)", "note": "At 0 K, finer settings move r²SCAN's Hall tensor for equal paths by over 5% of its largest component. In r²SCAN its bands' parts of the mean Hall coefficient for equal paths nearly cancel, so unequal scattering could change even its sign.", "r²SCAN": 8.66, "PBEsol": -7.41, "LAK": 7.99, "HSE06": 21.0, "r²SCAN with spin–orbit coupling": 7.11}, {"member": "Li3Ga2 (R-3m)", "r²SCAN": 3.18, "PBEsol": 3.12, "LAK": 3.18, "HSE06": 3.21, "r²SCAN with spin–orbit coupling": 3.19}, {"member": "Li2Ga (Cmcm)", "note": "For a field along at least one axis, the Hall coefficient's sign depends on the scattering.", "r²SCAN": 1.37, "PBEsol": 1.5, "LAK": 1.5, "HSE06": 1.32, "r²SCAN with spin–orbit coupling": 1.36}], "agreement": {"margin": 0.05, "all methods": {"on_each_member's_sign": {"agree": 2, "disagree": 1}, "on_each_pair's_order": {"agree": 1, "disagree": 2}}, "PBEsol against r²SCAN": {"on_each_member's_sign": {"agree": 2, "disagree": 1}, "on_each_pair's_order": {"agree": 1, "disagree": 2}, "mean_difference": -5.33, "mean_absolute_difference_as_percent_of_the_mean_size": 123.1, "mean_absolute_difference_in_changes_between_members_as_percent_of_their_mean_size": 222.2}, "LAK against r²SCAN": {"on_each_member's_sign": {"agree": 3, "disagree": 0}, "on_each_pair's_order": {"agree": 3, "disagree": 0}, "mean_difference": -0.18, "mean_absolute_difference_as_percent_of_the_mean_size": 6.1, "mean_absolute_difference_in_changes_between_members_as_percent_of_their_mean_size": 11.0}, "HSE06 against r²SCAN": {"on_each_member's_sign": {"agree": 3, "disagree": 0}, "on_each_pair's_order": {"agree": 3, "disagree": 0}, "mean_difference": 4.11, "mean_absolute_difference_as_percent_of_the_mean_size": 94.0, "mean_absolute_difference_in_changes_between_members_as_percent_of_their_mean_size": 170.0}, "r²SCAN with spin–orbit coupling against r²SCAN": {"on_each_member's_sign": {"agree": 3, "disagree": 0}, "on_each_pair's_order": {"agree": 3, "disagree": 0}, "mean_difference": -0.517, "mean_absolute_difference_as_percent_of_the_mean_size": 11.9, "mean_absolute_difference_in_changes_between_members_as_percent_of_their_mean_size": 21.4}}}, {"quantity": "the mean weak-field Hall coefficient at 295 K, for equal relaxation times, in 1e-10 m³/C", "methods_and_checks": ["Plane-wave PAW DFT, on perfect crystals at zero pressure, some of which may really be disordered, or stable only at another pressure or temperature. The main method is r²SCAN. Every method takes the main one's 0 K lattice. The transport is semiclassical, and the scattering isn't calculated: all states are assumed to have equal times. The mean is a third of the Hall tensor's trace, and is negative for electrons. Our Hall coefficients missed their lab check, which was fixed beforehand for equal paths. In 15 nonmagnetic compounds at room temperature, two of them silicides and none an aluminide, the main method's differed from the measured ones by a median 59%, with one sign wrong, and 5 of 14 elements' signs were wrong too. For equal times the compounds' differed by 57%, with no sign wrong. With the phonons' own scattering they differed by 39%, with no sign wrong, in the 14 that gave a value. Most of the measurements are of films or were read off figures, and three doubtful ones were left out. Other studies of three of our worst misses, which we looked for only afterwards, differ from those used by up to tenfold and lie nearer to ours, so these figures may overstate our errors up to twofold."], "members": [{"member": "LiGa (Fd-3m)", "note": "At 0 K, finer settings move r²SCAN's Hall tensor for equal paths by over 5% of its largest component. In r²SCAN its bands' parts of the mean Hall coefficient for equal paths nearly cancel, so unequal scattering could change even its sign.", "r²SCAN": 109.0, "PBEsol": 32.4, "LAK": 82.9, "HSE06": 124.0, "r²SCAN with spin–orbit coupling": 100.0}, {"member": "Li3Ga2 (R-3m)", "r²SCAN": 3.02, "PBEsol": 3.08, "LAK": 2.92, "HSE06": 2.89, "r²SCAN with spin–orbit coupling": 2.87}, {"member": "Li2Ga (Cmcm)", "note": "For a field along at least one axis, the Hall coefficient's sign depends on the scattering.", "r²SCAN": 0.724, "PBEsol": 0.701, "LAK": 0.736, "HSE06": 0.79, "r²SCAN with spin–orbit coupling": 0.748}], "agreement": {"margin": 0.05, "all methods": {"on_each_member's_sign": {"agree": 3, "disagree": 0}, "on_each_pair's_order": {"agree": 3, "disagree": 0}}, "PBEsol against r²SCAN": {"on_each_member's_sign": {"agree": 3, "disagree": 0}, "on_each_pair's_order": {"agree": 3, "disagree": 0}, "mean_difference": -25.5, "mean_absolute_difference_as_percent_of_the_mean_size": 68.0, "mean_absolute_difference_in_changes_between_members_as_percent_of_their_mean_size": 70.8}, "LAK against r²SCAN": {"on_each_member's_sign": {"agree": 3, "disagree": 0}, "on_each_pair's_order": {"agree": 3, "disagree": 0}, "mean_difference": -8.73, "mean_absolute_difference_as_percent_of_the_mean_size": 23.2, "mean_absolute_difference_in_changes_between_members_as_percent_of_their_mean_size": 24.1}, "HSE06 against r²SCAN": {"on_each_member's_sign": {"agree": 3, "disagree": 0}, "on_each_pair's_order": {"agree": 3, "disagree": 0}, "mean_difference": 4.98, "mean_absolute_difference_as_percent_of_the_mean_size": 13.5, "mean_absolute_difference_in_changes_between_members_as_percent_of_their_mean_size": 14.0}, "r²SCAN with spin–orbit coupling against r²SCAN": {"on_each_member's_sign": {"agree": 3, "disagree": 0}, "on_each_pair's_order": {"agree": 3, "disagree": 0}, "mean_difference": -3.04, "mean_absolute_difference_as_percent_of_the_mean_size": 8.1, "mean_absolute_difference_in_changes_between_members_as_percent_of_their_mean_size": 8.3}}}, {"quantity": "the transverse magnetoresistance at 295 K, in 10 T and for a path of 10 nm, in %", "methods_and_checks": ["Plane-wave PAW DFT, on perfect crystals at zero pressure, some of which may really be disordered, or stable only at another pressure or temperature. The main method is r²SCAN. Every method takes the main one's 0 K lattice. The transport is semiclassical, and the scattering isn't calculated: all states are assumed to have equal paths. It's a mean over three axes at right angles, and has no lab check."], "members": [{"member": "LiGa (Fd-3m)", "r²SCAN": 6.7, "PBEsol": 4.9, "LAK": 5.5, "HSE06": 6.7, "r²SCAN with spin–orbit coupling": 6.3}, {"member": "Li3Ga2 (R-3m)", "r²SCAN": 0.86, "PBEsol": 0.86, "LAK": 0.95, "HSE06": 0.93, "r²SCAN with spin–orbit coupling": 0.73}, {"member": "Li2Ga (Cmcm)", "note": "In PBEsol the program warned that the magnetoresistance hadn't converged for some directions of the field.", "r²SCAN": 1.1, "PBEsol": 1.3, "LAK": 1.2, "HSE06": 1.1, "r²SCAN with spin–orbit coupling": 1.3}], "agreement": {"margin": 0.01, "all methods": {"on_each_member's_sign": {"agree": 3, "disagree": 0}, "on_each_pair's_order": {"agree": 3, "disagree": 0}}, "PBEsol against r²SCAN": {"on_each_member's_sign": {"agree": 3, "disagree": 0}, "on_each_pair's_order": {"agree": 3, "disagree": 0}, "mean_difference": -0.533, "mean_absolute_difference_as_percent_of_the_mean_size": 23.1, "mean_absolute_difference_in_changes_between_members_as_percent_of_their_mean_size": 34.2}, "LAK against r²SCAN": {"on_each_member's_sign": {"agree": 3, "disagree": 0}, "on_each_pair's_order": {"agree": 3, "disagree": 0}, "mean_difference": -0.337, "mean_absolute_difference_as_percent_of_the_mean_size": 16.1, "mean_absolute_difference_in_changes_between_members_as_percent_of_their_mean_size": 22.3}, "HSE06 against r²SCAN": {"on_each_member's_sign": {"agree": 3, "disagree": 0}, "on_each_pair's_order": {"agree": 3, "disagree": 0}, "mean_difference": 0.0233, "mean_absolute_difference_as_percent_of_the_mean_size": 0.8, "mean_absolute_difference_in_changes_between_members_as_percent_of_their_mean_size": 1.2}, "r²SCAN with spin–orbit coupling against r²SCAN": {"on_each_member's_sign": {"agree": 3, "disagree": 0}, "on_each_pair's_order": {"agree": 3, "disagree": 0}, "mean_difference": -0.11, "mean_absolute_difference_as_percent_of_the_mean_size": 8.4, "mean_absolute_difference_in_changes_between_members_as_percent_of_their_mean_size": 10.3}}}]}